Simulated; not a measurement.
{"material": "amorphous SrO on GaN", "family": "amorphous insulators on GaN and silicon carbide", "design": {"channel": "GaN", "host": "Sr", "guest": null, "share": 0.2, "nitrogen": 0}, "what": "one periodic stack of amorphous SrO and GaN(0001), with two interfaces", "formula": "Ga120Sr53H18N120O62", "method": "Quenched from the melt with the learned potential PET-MAD, and partly relaxed in r²SCAN with the channel's inner planes held. The barriers use this stack's line-up, HSE06 edges for the channel, and dielectric-dependent PBE0 edges for the vibrating glass. The channel is two mirrored halves, whose backs are capped with hydrogen and face each other across a gap.", "check_against_measurements": {"summary": "Barriers for holes were compared with 18 photoemission values from three groups, mostly of simple oxides on GaN. A change of insulator within one group's values was 0.63 eV off, against 1.03 eV for predicting no change, but among the metal oxides alone it was hardly better than predicting no change. Barriers for electrons failed the same check (1.6 eV off, no better than no change), and oxynitrides, the interface's own dipole and the other properties are unchecked.", "properties": {"barrier for holes": {"bar": "missed, with an error in a change of 0.63 eV, where 0.5 was allowed and predicting no change gives 1.03", "least_change_taken_as_resolved": "0.65 eV"}}, "failed": {"barrier for electrons": "an error in a change of 1.63 eV, against a bar of 0.50 and 1.60 for predicting no change"}}, "known_limit": "Against 12 measured cases on GaN and SiC, ten of this method's conduction edges were within about 0.8 eV, as often high as low. MgO's was about 3 eV too low, and that of an oxide of Al and Ti 1.5 eV too high. So a change in the barrier for electrons between insulators was no better than predicting none.", "caveats": ["By our own rule, a cell is partly crystallised if its cations' strongest Bragg peak is over half a perfect crystal's. Glassy ones have 0.15 to 0.4 of it, and some lie between.", "The hybrid's gaps of these glasses can miss those of real films by about 2 eV either way. Silica's is 9.9 eV against a measured 8.9 (Afanas'ev and Stesmans, 2000), and MgO's barriers on GaN are 2.3 eV for holes and 0.1 for electrons, against a measured 1.2 and 2.8 (Supardan and colleagues, 2019)."], "quench_ps": 13.8, "partly_crystallised": false, "strongest_bragg_peak_of_the_cations": 0.359, "barriers_ev": {"electrons": 0.403, "holes": 0.567}, "r2scan_gap_at_one_k_point_ev": 2.02, "largest_force_left_ev_angstrom": 0.052, "structure_from_learned_potential": {"lattice_angstrom": [[9.567, 5.524, 0.0], [-9.567, 5.524, 0.0], [0.0, 0.0, 52.996]], "sites_fractional": [["Ga", 0.9948, 0.513, 0.5317], ["Ga", 0.1823, 0.8428, 0.5316], ["Ga", 0.9909, 0.9866, 0.5312], ["Ga", 0.1665, 0.3344, 0.5229], ["Ga", 0.3241, 0.6537, 0.5316], ["Ga", 0.3297, 0.1811, 0.5321], ["Ga", 0.5161, 0.5077, 0.5321], ["Ga", 0.6622, 0.846, 0.5314], ["Ga", 0.5002, 0.0012, 0.5229], ["Ga", 0.6573, 0.3213, 0.5318], ["Ga", 0.8338, 0.6679, 0.523], ["Ga", 0.8505, 0.1767, 0.5317], ["N", 0.1675, 0.6698, 0.5183], ["N", 0.3383, 0.0159, 0.5172], ["N", 0.1555, 0.1595, 0.5172], ["N", 0.3423, 0.4981, 0.5175], ["N", 0.4881, 0.8261, 0.5171], ["N", 0.5009, 0.3364, 0.5182], ["N", 0.671, 0.6809, 0.5173], ["N", 0.8345, 0.0036, 0.5181], ["N", 0.6757, 0.1654, 0.5176], ["N", 0.8213, 0.4926, 0.5171], ["N", 0.0088, 0.8313, 0.517], ["N", 0.0048, 0.349, 0.517], ["Ga", 0.1668, 0.667, 0.4814], ["Ga", 0.332, 0.002, 0.4802], ["Ga", 0.1654, 0.1638, 0.4802], ["Ga", 0.3367, 0.5018, 0.4803], ["Ga", 0.4985, 0.8305, 0.4801], ["Ga", 0.5001, 0.3337, 0.4814], ["Ga", 0.6652, 0.6683, 0.4802], ["Ga", 0.8336, 0.0005, 0.4813], ["Ga", 0.6699, 0.1686, 0.4803], ["Ga", 0.8319, 0.4971, 0.4801], ["Ga", 0.003, 0.8348, 0.4801], ["Ga", 0.9987, 0.3353, 0.4801], ["N", 0.0, 0.5, 0.4683], ["N", 0.1667, 0.8333, 0.4683], ["N", 0.0, 0.0, 0.4683], ["N", 0.1667, 0.3333, 0.4683], ["N", 0.3333, 0.6667, 0.4683], ["N", 0.3333, 0.1667, 0.4683], ["N", 0.5, 0.5, 0.4683], ["N", 0.6667, 0.8333, 0.4683], ["N", 0.5, 0.0, 0.4683], ["N", 0.6667, 0.3333, 0.4683], ["N", 0.8333, 0.6667, 0.4683], ["N", 0.8333, 0.1667, 0.4683], ["Ga", 0.0, 0.5, 0.4314], ["Ga", 0.1667, 0.8333, 0.4314], ["Ga", 0.0, 0.0, 0.4314], ["Ga", 0.1667, 0.3333, 0.4314], ["Ga", 0.3333, 0.6667, 0.4314], ["Ga", 0.3333, 0.1667, 0.4314], ["Ga", 0.5, 0.5, 0.4314], ["Ga", 0.6667, 0.8333, 0.4314], ["Ga", 0.5, 0.0, 0.4314], ["Ga", 0.6667, 0.3333, 0.4314], ["Ga", 0.8333, 0.6667, 0.4314], ["Ga", 0.8333, 0.1667, 0.4314], ["N", 0.1667, 0.6667, 0.4193], ["N", 0.3333, 1.0, 0.4193], ["N", 0.1667, 0.1667, 0.4193], ["N", 0.3333, 0.5, 0.4193], ["N", 0.5, 0.8333, 0.4193], ["N", 0.5, 0.3333, 0.4193], ["N", 0.6667, 0.6667, 0.4193], ["N", 0.8333, 1.0, 0.4193], ["N", 0.6667, 0.1667, 0.4193], ["N", 0.8333, 0.5, 0.4193], ["N", 0.0, 0.8333, 0.4193], ["N", 1.0, 0.3333, 0.4193], ["Ga", 0.1667, 0.6667, 0.3824], ["Ga", 0.3333, 1.0, 0.3824], ["Ga", 0.1667, 0.1667, 0.3824], ["Ga", 0.3333, 0.5, 0.3824], ["Ga", 0.5, 0.8333, 0.3824], ["Ga", 0.5, 0.3333, 0.3824], ["Ga", 0.6667, 0.6667, 0.3824], ["Ga", 0.8333, 1.0, 0.3824], ["Ga", 0.6667, 0.1667, 0.3824], ["Ga", 0.8333, 0.5, 0.3824], ["Ga", 0.0, 0.8333, 0.3824], ["Ga", 1.0, 0.3333, 0.3824], ["N", 0.0, 0.5, 0.3703], ["N", 0.1667, 0.8333, 0.3703], ["N", 0.0, 0.0, 0.3703], ["N", 0.1667, 0.3333, 0.3703], ["N", 0.3333, 0.6667, 0.3703], ["N", 0.3333, 0.1667, 0.3703], ["N", 0.5, 0.5, 0.3703], ["N", 0.6667, 0.8333, 0.3703], ["N", 0.5, 0.0, 0.3703], ["N", 0.6667, 0.3333, 0.3703], ["N", 0.8333, 0.6667, 0.3703], ["N", 0.8333, 0.1667, 0.3703], ["Ga", 0.0, 0.5, 0.3334], ["Ga", 0.1667, 0.8333, 0.3334], ["Ga", 0.0, 0.0, 0.3334], ["Ga", 0.1667, 0.3333, 0.3334], ["Ga", 0.3333, 0.6667, 0.3334], ["Ga", 0.3333, 0.1667, 0.3334], ["Ga", 0.5, 0.5, 0.3334], ["Ga", 0.6667, 0.8333, 0.3334], ["Ga", 0.5, 0.0, 0.3334], ["Ga", 0.6667, 0.3333, 0.3334], ["Ga", 0.8333, 0.6667, 0.3334], ["Ga", 0.8333, 0.1667, 0.3334], ["N", 0.1667, 0.6667, 0.3213], ["N", 0.3333, 1.0, 0.3213], ["N", 0.1667, 0.1667, 0.3213], ["N", 0.3333, 0.5, 0.3213], ["N", 0.5, 0.8333, 0.3213], ["N", 0.5, 0.3333, 0.3213], ["N", 0.6667, 0.6667, 0.3213], ["N", 0.8333, 1.0, 0.3213], ["N", 0.6667, 0.1667, 0.3213], ["N", 0.8333, 0.5, 0.3213], ["N", 0.0, 0.8333, 0.3213], ["N", 1.0, 0.3333, 0.3213], ["H", 0.3333, 1.0, 0.3021], ["H", 0.1667, 0.1667, 0.3021], ["H", 0.3333, 0.5, 0.3021], ["H", 0.5, 0.8333, 0.3021], ["H", 0.6667, 0.6667, 0.3021], ["H", 0.6667, 0.1667, 0.3021], ["H", 0.8333, 0.5, 0.3021], ["H", 0.0, 0.8333, 0.3021], ["H", 1.0, 0.3333, 0.3021], ["Ga", 0.992, 0.494, 0.997], ["Ga", 0.1797, 0.8272, 0.9957], ["Ga", 0.9967, 0.9939, 0.0061], ["Ga", 0.1707, 0.3413, 0.9994], ["Ga", 0.3501, 0.6675, 0.0026], ["Ga", 0.3284, 0.1612, 0.9977], ["Ga", 0.4984, 0.5136, 0.0031], ["Ga", 0.6481, 0.8106, 0.0048], ["Ga", 0.5122, 0.0052, 0.9983], ["Ga", 0.664, 0.3422, 0.9977], ["Ga", 0.8346, 0.6787, 0.9994], ["Ga", 0.8369, 0.1585, 0.9992], ["N", 0.1701, 0.6579, 0.0102], ["N", 0.339, 0.9996, 0.0103], ["N", 0.1624, 0.1664, 0.0112], ["N", 0.3293, 0.4962, 0.0152], ["N", 0.5006, 0.8409, 0.0147], ["N", 0.4928, 0.3361, 0.0105], ["N", 0.6699, 0.6612, 0.0157], ["N", 0.8236, 0.9848, 0.0128], ["N", 0.675, 0.1765, 0.0106], ["N", 0.8336, 0.5076, 0.0107], ["N", 0.0127, 0.8337, 0.0112], ["N", 0.9986, 0.3308, 0.0112], ["Ga", 0.1661, 0.665, 0.0478], ["Ga", 0.3339, 0.9992, 0.0476], ["Ga", 0.1686, 0.169, 0.049], ["Ga", 0.3324, 0.4993, 0.0508], ["Ga", 0.4991, 0.8351, 0.0506], ["Ga", 0.4994, 0.3332, 0.0482], ["Ga", 0.6676, 0.6654, 0.0512], ["Ga", 0.8314, 0.9993, 0.05], ["Ga", 0.6676, 0.1684, 0.0479], ["Ga", 0.8333, 0.5004, 0.0479], ["Ga", 0.0022, 0.8311, 0.049], ["Ga", 0.0001, 0.334, 0.0482], ["N", 0.0, 0.5, 0.0611], ["N", 0.1667, 0.8333, 0.0611], ["N", 0.0, 0.0, 0.0611], ["N", 0.1667, 0.3333, 0.0611], ["N", 0.3333, 0.6667, 0.0611], ["N", 0.3333, 0.1667, 0.0611], ["N", 0.5, 0.5, 0.0611], ["N", 0.6667, 0.8333, 0.0611], ["N", 0.5, 0.0, 0.0611], ["N", 0.6667, 0.3333, 0.0611], ["N", 0.8333, 0.6667, 0.0611], ["N", 0.8333, 0.1667, 0.0611], ["Ga", 0.0, 0.5, 0.098], ["Ga", 0.1667, 0.8333, 0.098], ["Ga", 0.0, 0.0, 0.098], ["Ga", 0.1667, 0.3333, 0.098], ["Ga", 0.3333, 0.6667, 0.098], ["Ga", 0.3333, 0.1667, 0.098], ["Ga", 0.5, 0.5, 0.098], ["Ga", 0.6667, 0.8333, 0.098], ["Ga", 0.5, 0.0, 0.098], ["Ga", 0.6667, 0.3333, 0.098], ["Ga", 0.8333, 0.6667, 0.098], ["Ga", 0.8333, 0.1667, 0.098], ["N", 0.1667, 0.6667, 0.1101], ["N", 0.3333, 1.0, 0.1101], ["N", 0.1667, 0.1667, 0.1101], ["N", 0.3333, 0.5, 0.1101], ["N", 0.5, 0.8333, 0.1101], ["N", 0.5, 0.3333, 0.1101], ["N", 0.6667, 0.6667, 0.1101], ["N", 0.8333, 1.0, 0.1101], ["N", 0.6667, 0.1667, 0.1101], ["N", 0.8333, 0.5, 0.1101], ["N", 0.0, 0.8333, 0.1101], ["N", 1.0, 0.3333, 0.1101], ["Ga", 0.1667, 0.6667, 0.147], ["Ga", 0.3333, 1.0, 0.147], ["Ga", 0.1667, 0.1667, 0.147], ["Ga", 0.3333, 0.5, 0.147], ["Ga", 0.5, 0.8333, 0.147], ["Ga", 0.5, 0.3333, 0.147], ["Ga", 0.6667, 0.6667, 0.147], ["Ga", 0.8333, 1.0, 0.147], ["Ga", 0.6667, 0.1667, 0.147], ["Ga", 0.8333, 0.5, 0.147], ["Ga", 0.0, 0.8333, 0.147], ["Ga", 1.0, 0.3333, 0.147], ["N", 0.0, 0.5, 0.1591], ["N", 0.1667, 0.8333, 0.1591], ["N", 0.0, 0.0, 0.1591], ["N", 0.1667, 0.3333, 0.1591], ["N", 0.3333, 0.6667, 0.1591], ["N", 0.3333, 0.1667, 0.1591], ["N", 0.5, 0.5, 0.1591], ["N", 0.6667, 0.8333, 0.1591], ["N", 0.5, 0.0, 0.1591], ["N", 0.6667, 0.3333, 0.1591], ["N", 0.8333, 0.6667, 0.1591], ["N", 0.8333, 0.1667, 0.1591], ["Ga", 0.0, 0.5, 0.196], ["Ga", 0.1667, 0.8333, 0.196], ["Ga", 0.0, 0.0, 0.196], ["Ga", 0.1667, 0.3333, 0.196], ["Ga", 0.3333, 0.6667, 0.196], ["Ga", 0.3333, 0.1667, 0.196], ["Ga", 0.5, 0.5, 0.196], ["Ga", 0.6667, 0.8333, 0.196], ["Ga", 0.5, 0.0, 0.196], ["Ga", 0.6667, 0.3333, 0.196], ["Ga", 0.8333, 0.6667, 0.196], ["Ga", 0.8333, 0.1667, 0.196], ["N", 0.1667, 0.6667, 0.2081], ["N", 0.3333, 1.0, 0.2081], ["N", 0.1667, 0.1667, 0.2081], ["N", 0.3333, 0.5, 0.2081], ["N", 0.5, 0.8333, 0.2081], ["N", 0.5, 0.3333, 0.2081], ["N", 0.6667, 0.6667, 0.2081], ["N", 0.8333, 1.0, 0.2081], ["N", 0.6667, 0.1667, 0.2081], ["N", 0.8333, 0.5, 0.2081], ["N", 0.0, 0.8333, 0.2081], ["N", 1.0, 0.3333, 0.2081], ["H", 0.3333, 1.0, 0.2274], ["H", 0.1667, 0.1667, 0.2274], ["H", 0.3333, 0.5, 0.2274], ["H", 0.5, 0.8333, 0.2274], ["H", 0.6667, 0.6667, 0.2274], ["H", 0.6667, 0.1667, 0.2274], ["H", 0.8333, 0.5, 0.2274], ["H", 0.0, 0.8333, 0.2274], ["H", 1.0, 0.3333, 0.2274], ["Sr", 0.6397, 0.7628, 0.826], ["Sr", 0.5734, 0.6636, 0.8976], ["O", 0.9278, 0.2205, 0.5637], ["O", 0.3864, 0.4573, 0.6183], ["Sr", 0.344, 0.4188, 0.8324], ["O", 0.2532, 0.8846, 0.5638], ["O", 0.4064, 0.4563, 0.7396], ["O", 0.5582, 0.5851, 0.8567], ["Sr", 0.0776, 0.1827, 0.9438], ["Sr", 0.2831, 0.243, 0.6499], ["Sr", 0.378, 0.9984, 0.9409], ["O", 0.8471, 0.2036, 0.8437], ["Sr", 0.9475, 0.2278, 0.6419], ["Sr", 0.4463, 0.1976, 0.889], ["Sr", 0.2853, 0.9194, 0.6428], ["O", 0.0881, 0.4404, 0.73], ["O", 0.827, 0.0301, 0.6724], ["O", 0.9753, 0.2714, 0.9129], ["Sr", 0.505, 0.0175, 0.588], ["O", 0.4112, 0.7871, 0.7615], ["O", 0.4645, 0.7281, 0.6757], ["O", 0.3052, 0.1449, 0.9638], ["O", 0.3913, 0.7965, 0.6174], ["O", 0.7843, 0.9006, 0.9071], ["Sr", 0.6211, 0.5647, 0.65], ["Sr", 0.6181, 0.903, 0.6415], ["O", 0.4957, 0.8675, 0.837], ["O", 0.2555, 0.9568, 0.8786], ["Sr", 0.3093, 0.72, 0.8053], ["O", 0.5561, 0.9975, 0.9652], ["Sr", 0.4355, 0.37, 0.9443], ["O", 0.1786, 0.012, 0.6702], ["Sr", 0.2827, 0.5661, 0.6425], ["Sr", 0.168, 0.6778, 0.5895], ["Sr", 0.9459, 0.901, 0.6505], ["O", 0.059, 0.7876, 0.6198], ["O", 0.6275, 0.8852, 0.5634], ["O", 0.3918, 0.1145, 0.739], ["O", 0.1999, 0.5351, 0.8463], ["Sr", 0.7646, 0.2395, 0.9439], ["Sr", 0.1725, 0.3775, 0.8858], ["Sr", 0.1811, 0.0165, 0.7136], ["Sr", 0.6164, 0.1171, 0.8288], ["Sr", 0.263, 0.0567, 0.8354], ["O", 0.8449, 0.6725, 0.6737], ["O", 0.596, 0.126, 0.9087], ["O", 0.8122, 0.5375, 0.821], ["Sr", 0.6883, 0.4779, 0.8605], ["O", 0.3809, 0.1104, 0.6161], ["O", 0.8115, 0.7409, 0.9681], ["Sr", 0.5054, 0.341, 0.5934], ["Sr", 0.3336, 0.5046, 0.6999], ["O", 0.0578, 0.8164, 0.7448], ["O", 0.736, 0.4839, 0.7515], ["Sr", 0.9877, 0.2229, 0.7062], ["O", 0.4617, 0.3993, 0.6814], ["O", 0.2601, 0.2253, 0.9118], ["O", 0.1478, 0.3542, 0.6708], ["Sr", 0.1994, 0.5787, 0.9455], ["Sr", 0.9536, 0.7271, 0.7914], ["Sr", 0.0799, 0.0113, 0.8916], ["Sr", 0.2037, 0.3637, 0.7636], ["Sr", 0.8456, 0.6771, 0.7196], ["O", 0.0557, 0.4615, 0.6191], ["O", 0.958, 0.5536, 0.5636], ["O", 0.7242, 0.7859, 0.6194], ["O", 0.0628, 0.1335, 0.6171], ["O", 0.09, 0.1381, 0.7395], ["O", 0.289, 0.5853, 0.5641], ["Sr", 0.8169, 0.5697, 0.9423], ["Sr", 0.1741, 0.3419, 0.5869], ["O", 0.6458, 0.3613, 0.9637], ["O", 0.8614, 0.8927, 0.8001], ["O", 0.5893, 0.5463, 0.5643], ["O", 0.6211, 0.2546, 0.5643], ["O", 0.7383, 0.4833, 0.6174], ["Sr", 0.9348, 0.5727, 0.6436], ["Sr", 0.8303, 0.3414, 0.5907], ["O", 0.5035, 0.2561, 0.8435], ["O", 0.2054, 0.7976, 0.9626], ["O", 0.6301, 0.4871, 0.9099], ["O", 0.3308, 0.6195, 0.9061], ["Sr", 0.8318, 0.6791, 0.5879], ["O", 0.668, 0.2152, 0.788], ["Sr", 0.1668, 0.0129, 0.5901], ["O", 0.1991, 0.8766, 0.8037], ["Sr", 0.9727, 0.4436, 0.826], ["O", 0.2225, 0.3884, 0.9661], ["O", 0.7348, 0.8005, 0.7315], ["O", 0.1324, 0.1581, 0.8575], ["Sr", 0.2115, 0.044, 0.771], ["O", 0.2962, 0.2266, 0.5639], ["Sr", 0.6154, 0.3994, 0.793], ["Sr", 0.9875, 0.1176, 0.8228], ["Sr", 0.1737, 0.6714, 0.7468], ["Sr", 0.5429, 0.6665, 0.7595], ["Sr", 0.8381, 0.0091, 0.5892], ["Sr", 0.5225, 0.3483, 0.7222], ["O", 0.724, 0.1117, 0.6147], ["O", 0.8661, 0.1182, 0.9668], ["O", 0.0747, 0.5215, 0.7848], ["Sr", 0.32, 0.7622, 0.8706], ["Sr", 0.7055, 0.8853, 0.9498], ["Sr", 0.7835, 0.1062, 0.8875], ["Sr", 0.8631, 0.3557, 0.7569], ["Sr", 0.6543, 0.9043, 0.7031], ["O", 0.7642, 0.1134, 0.7352], ["Sr", 0.5041, 0.6748, 0.5895], ["Sr", 0.8687, 0.9884, 0.7575], ["O", 0.5017, 0.6684, 0.9789], ["Sr", 0.5414, 0.0398, 0.7565], ["O", 0.9548, 0.9153, 0.5634], ["O", 0.2125, 0.2174, 0.8005], ["O", 0.962, 0.4768, 0.9627], ["O", 0.4706, 0.5789, 0.8007]]}, "structure_after_r2scan": {"lattice_angstrom": [[9.567, 5.524, 0.0], [-9.567, 5.524, 0.0], [0.0, 0.0, 52.996]], "sites_fractional": [["Ga", 0.9926, 0.5101, 0.5315], ["Ga", 0.18, 0.841, 0.5313], ["Ga", 0.9885, 0.9848, 0.5309], ["Ga", 0.1661, 0.3333, 0.5235], ["Ga", 0.3219, 0.6522, 0.5314], ["Ga", 0.3276, 0.1786, 0.5319], ["Ga", 0.5136, 0.5058, 0.5319], ["Ga", 0.6598, 0.8432, 0.5312], ["Ga", 0.4996, 0.0002, 0.5236], ["Ga", 0.6549, 0.3197, 0.5317], ["Ga", 0.8335, 0.667, 0.5238], ["Ga", 0.8479, 0.1748, 0.5315], ["N", 0.1652, 0.668, 0.5181], ["N", 0.3375, 0.014, 0.5173], ["N", 0.1538, 0.1582, 0.5171], ["N", 0.3408, 0.4972, 0.5173], ["N", 0.4864, 0.825, 0.517], ["N", 0.4987, 0.3347, 0.518], ["N", 0.6702, 0.6791, 0.5174], ["N", 0.832, 0.0018, 0.518], ["N", 0.6741, 0.1646, 0.5175], ["N", 0.8196, 0.4916, 0.517], ["N", 0.0074, 0.8303, 0.5169], ["N", 0.004, 0.347, 0.5171], ["Ga", 0.1665, 0.6669, 0.4814], ["Ga", 0.3322, 0.0021, 0.4804], ["Ga", 0.1651, 0.1638, 0.4803], ["Ga", 0.3363, 0.5014, 0.4804], ["Ga", 0.4981, 0.8306, 0.4802], ["Ga", 0.4999, 0.3336, 0.4815], ["Ga", 0.6655, 0.6683, 0.4805], ["Ga", 0.8332, 0.0004, 0.4813], ["Ga", 0.6696, 0.1682, 0.4805], ["Ga", 0.8314, 0.4972, 0.4803], ["Ga", 0.0027, 0.8344, 0.4802], ["Ga", 0.9989, 0.3353, 0.4803], ["N", 0.0, 0.5, 0.4683], ["N", 0.1667, 0.8333, 0.4683], ["N", 0.0, 0.0, 0.4683], ["N", 0.1667, 0.3333, 0.4683], ["N", 0.3333, 0.6667, 0.4683], ["N", 0.3333, 0.1667, 0.4683], ["N", 0.5, 0.5, 0.4683], ["N", 0.6667, 0.8333, 0.4683], ["N", 0.5, 0.0, 0.4683], ["N", 0.6667, 0.3333, 0.4683], ["N", 0.8333, 0.6667, 0.4683], ["N", 0.8333, 0.1667, 0.4683], ["Ga", 0.0, 0.5, 0.4314], ["Ga", 0.1667, 0.8333, 0.4314], ["Ga", 0.0, 0.0, 0.4314], ["Ga", 0.1667, 0.3333, 0.4314], ["Ga", 0.3333, 0.6667, 0.4314], ["Ga", 0.3333, 0.1667, 0.4314], ["Ga", 0.5, 0.5, 0.4314], ["Ga", 0.6667, 0.8333, 0.4314], ["Ga", 0.5, 0.0, 0.4314], ["Ga", 0.6667, 0.3333, 0.4314], ["Ga", 0.8333, 0.6667, 0.4314], ["Ga", 0.8333, 0.1667, 0.4314], ["N", 0.1667, 0.6667, 0.4193], ["N", 0.3333, 1.0, 0.4193], ["N", 0.1667, 0.1667, 0.4193], ["N", 0.3333, 0.5, 0.4193], ["N", 0.5, 0.8333, 0.4193], ["N", 0.5, 0.3333, 0.4193], ["N", 0.6667, 0.6667, 0.4193], ["N", 0.8333, 1.0, 0.4193], ["N", 0.6667, 0.1667, 0.4193], ["N", 0.8333, 0.5, 0.4193], ["N", 0.0, 0.8333, 0.4193], ["N", 1.0, 0.3333, 0.4193], ["Ga", 0.1667, 0.6667, 0.3824], ["Ga", 0.3333, 1.0, 0.3824], ["Ga", 0.1667, 0.1667, 0.3824], ["Ga", 0.3333, 0.5, 0.3824], ["Ga", 0.5, 0.8333, 0.3824], ["Ga", 0.5, 0.3333, 0.3824], ["Ga", 0.6667, 0.6667, 0.3824], ["Ga", 0.8333, 1.0, 0.3824], ["Ga", 0.6667, 0.1667, 0.3824], ["Ga", 0.8333, 0.5, 0.3824], ["Ga", 0.0, 0.8333, 0.3824], ["Ga", 1.0, 0.3333, 0.3824], ["N", 0.0, 0.5, 0.3703], ["N", 0.1667, 0.8333, 0.3703], ["N", 0.0, 0.0, 0.3703], ["N", 0.1667, 0.3333, 0.3703], ["N", 0.3333, 0.6667, 0.3703], ["N", 0.3333, 0.1667, 0.3703], ["N", 0.5, 0.5, 0.3703], ["N", 0.6667, 0.8333, 0.3703], ["N", 0.5, 0.0, 0.3703], ["N", 0.6667, 0.3333, 0.3703], ["N", 0.8333, 0.6667, 0.3703], ["N", 0.8333, 0.1667, 0.3703], ["Ga", 0.0, 0.5, 0.3334], ["Ga", 0.1667, 0.8333, 0.3334], ["Ga", 0.0, 0.0, 0.3334], ["Ga", 0.1667, 0.3333, 0.3334], ["Ga", 0.3333, 0.6667, 0.3334], ["Ga", 0.3333, 0.1667, 0.3334], ["Ga", 0.5, 0.5, 0.3334], ["Ga", 0.6667, 0.8333, 0.3334], ["Ga", 0.5, 0.0, 0.3334], ["Ga", 0.6667, 0.3333, 0.3334], ["Ga", 0.8333, 0.6667, 0.3334], ["Ga", 0.8333, 0.1667, 0.3334], ["N", 0.1667, 0.6667, 0.3213], ["N", 0.3333, 1.0, 0.3213], ["N", 0.1667, 0.1667, 0.3213], ["N", 0.3333, 0.5, 0.3213], ["N", 0.5, 0.8333, 0.3213], ["N", 0.5, 0.3333, 0.3213], ["N", 0.6667, 0.6667, 0.3213], ["N", 0.8333, 1.0, 0.3213], ["N", 0.6667, 0.1667, 0.3213], ["N", 0.8333, 0.5, 0.3213], ["N", 0.0, 0.8333, 0.3213], ["N", 1.0, 0.3333, 0.3213], ["H", 0.3333, 1.0, 0.3021], ["H", 0.1667, 0.1667, 0.3021], ["H", 0.3333, 0.5, 0.3021], ["H", 0.5, 0.8333, 0.3021], ["H", 0.6667, 0.6667, 0.3021], ["H", 0.6667, 0.1667, 0.3021], ["H", 0.8333, 0.5, 0.3021], ["H", 0.0, 0.8333, 0.3021], ["H", 1.0, 0.3333, 0.3021], ["Ga", 0.9924, 0.4943, 0.9969], ["Ga", 0.1788, 0.827, 0.9956], ["Ga", 0.9975, 0.9943, 0.0057], ["Ga", 0.1719, 0.342, 0.9994], ["Ga", 0.3506, 0.6678, 0.0022], ["Ga", 0.3289, 0.1611, 0.9975], ["Ga", 0.4994, 0.5144, 0.0028], ["Ga", 0.6487, 0.8114, 0.0046], ["Ga", 0.5122, 0.0045, 0.9983], ["Ga", 0.6643, 0.3423, 0.9975], ["Ga", 0.8347, 0.6784, 0.9993], ["Ga", 0.8378, 0.1587, 0.9992], ["N", 0.1708, 0.6582, 0.0101], ["N", 0.3391, 0.9994, 0.0103], ["N", 0.1634, 0.1668, 0.0112], ["N", 0.3308, 0.4975, 0.0151], ["N", 0.5007, 0.8403, 0.0146], ["N", 0.4934, 0.3364, 0.0104], ["N", 0.6704, 0.662, 0.0156], ["N", 0.8244, 0.9852, 0.0128], ["N", 0.6755, 0.1764, 0.0105], ["N", 0.8338, 0.5075, 0.0107], ["N", 0.0124, 0.8339, 0.0112], ["N", 0.9995, 0.3311, 0.0112], ["Ga", 0.1664, 0.6649, 0.0476], ["Ga", 0.334, 0.9991, 0.0475], ["Ga", 0.1686, 0.169, 0.0488], ["Ga", 0.3326, 0.4995, 0.0507], ["Ga", 0.499, 0.835, 0.0505], ["Ga", 0.4993, 0.3333, 0.048], ["Ga", 0.6676, 0.6654, 0.0511], ["Ga", 0.8314, 0.9992, 0.0499], ["Ga", 0.6677, 0.1685, 0.0478], ["Ga", 0.8332, 0.5005, 0.0478], ["Ga", 0.0022, 0.8312, 0.0488], ["Ga", 0.0002, 0.3341, 0.0481], ["N", 0.0, 0.5, 0.0611], ["N", 0.1667, 0.8333, 0.0611], ["N", 0.0, 0.0, 0.0611], ["N", 0.1667, 0.3333, 0.0611], ["N", 0.3333, 0.6667, 0.0611], ["N", 0.3333, 0.1667, 0.0611], ["N", 0.5, 0.5, 0.0611], ["N", 0.6667, 0.8333, 0.0611], ["N", 0.5, 0.0, 0.0611], ["N", 0.6667, 0.3333, 0.0611], ["N", 0.8333, 0.6667, 0.0611], ["N", 0.8333, 0.1667, 0.0611], ["Ga", 0.0, 0.5, 0.098], ["Ga", 0.1667, 0.8333, 0.098], ["Ga", 0.0, 0.0, 0.098], ["Ga", 0.1667, 0.3333, 0.098], ["Ga", 0.3333, 0.6667, 0.098], ["Ga", 0.3333, 0.1667, 0.098], ["Ga", 0.5, 0.5, 0.098], ["Ga", 0.6667, 0.8333, 0.098], ["Ga", 0.5, 0.0, 0.098], ["Ga", 0.6667, 0.3333, 0.098], ["Ga", 0.8333, 0.6667, 0.098], ["Ga", 0.8333, 0.1667, 0.098], ["N", 0.1667, 0.6667, 0.1101], ["N", 0.3333, 1.0, 0.1101], ["N", 0.1667, 0.1667, 0.1101], ["N", 0.3333, 0.5, 0.1101], ["N", 0.5, 0.8333, 0.1101], ["N", 0.5, 0.3333, 0.1101], ["N", 0.6667, 0.6667, 0.1101], ["N", 0.8333, 1.0, 0.1101], ["N", 0.6667, 0.1667, 0.1101], ["N", 0.8333, 0.5, 0.1101], ["N", 0.0, 0.8333, 0.1101], ["N", 1.0, 0.3333, 0.1101], ["Ga", 0.1667, 0.6667, 0.147], ["Ga", 0.3333, 1.0, 0.147], ["Ga", 0.1667, 0.1667, 0.147], ["Ga", 0.3333, 0.5, 0.147], ["Ga", 0.5, 0.8333, 0.147], ["Ga", 0.5, 0.3333, 0.147], ["Ga", 0.6667, 0.6667, 0.147], ["Ga", 0.8333, 1.0, 0.147], ["Ga", 0.6667, 0.1667, 0.147], ["Ga", 0.8333, 0.5, 0.147], ["Ga", 0.0, 0.8333, 0.147], ["Ga", 1.0, 0.3333, 0.147], ["N", 0.0, 0.5, 0.1591], ["N", 0.1667, 0.8333, 0.1591], ["N", 0.0, 0.0, 0.1591], ["N", 0.1667, 0.3333, 0.1591], ["N", 0.3333, 0.6667, 0.1591], ["N", 0.3333, 0.1667, 0.1591], ["N", 0.5, 0.5, 0.1591], ["N", 0.6667, 0.8333, 0.1591], ["N", 0.5, 0.0, 0.1591], ["N", 0.6667, 0.3333, 0.1591], ["N", 0.8333, 0.6667, 0.1591], ["N", 0.8333, 0.1667, 0.1591], ["Ga", 0.0, 0.5, 0.196], ["Ga", 0.1667, 0.8333, 0.196], ["Ga", 0.0, 0.0, 0.196], ["Ga", 0.1667, 0.3333, 0.196], ["Ga", 0.3333, 0.6667, 0.196], ["Ga", 0.3333, 0.1667, 0.196], ["Ga", 0.5, 0.5, 0.196], ["Ga", 0.6667, 0.8333, 0.196], ["Ga", 0.5, 0.0, 0.196], ["Ga", 0.6667, 0.3333, 0.196], ["Ga", 0.8333, 0.6667, 0.196], ["Ga", 0.8333, 0.1667, 0.196], ["N", 0.1667, 0.6667, 0.2081], ["N", 0.3333, 1.0, 0.2081], ["N", 0.1667, 0.1667, 0.2081], ["N", 0.3333, 0.5, 0.2081], ["N", 0.5, 0.8333, 0.2081], ["N", 0.5, 0.3333, 0.2081], ["N", 0.6667, 0.6667, 0.2081], ["N", 0.8333, 1.0, 0.2081], ["N", 0.6667, 0.1667, 0.2081], ["N", 0.8333, 0.5, 0.2081], ["N", 0.0, 0.8333, 0.2081], ["N", 1.0, 0.3333, 0.2081], ["H", 0.3333, 1.0, 0.2274], ["H", 0.1667, 0.1667, 0.2274], ["H", 0.3333, 0.5, 0.2274], ["H", 0.5, 0.8333, 0.2274], ["H", 0.6667, 0.6667, 0.2274], ["H", 0.6667, 0.1667, 0.2274], ["H", 0.8333, 0.5, 0.2274], ["H", 0.0, 0.8333, 0.2274], ["H", 1.0, 0.3333, 0.2274], ["Sr", 0.6363, 0.7562, 0.825], ["Sr", 0.5736, 0.6659, 0.8978], ["O", 0.9196, 0.2158, 0.5637], ["O", 0.3764, 0.4506, 0.6181], ["Sr", 0.3438, 0.417, 0.831], ["O", 0.2461, 0.8801, 0.5638], ["O", 0.3942, 0.4417, 0.739], ["O", 0.5508, 0.5849, 0.8573], ["Sr", 0.0786, 0.1852, 0.9436], ["Sr", 0.2731, 0.2331, 0.6498], ["Sr", 0.3772, 0.9954, 0.9407], ["O", 0.8432, 0.2008, 0.8439], ["Sr", 0.9386, 0.2198, 0.6417], ["Sr", 0.4461, 0.1945, 0.8892], ["Sr", 0.2742, 0.9114, 0.6425], ["O", 0.0803, 0.43, 0.73], ["O", 0.8183, 0.0211, 0.672], ["O", 0.9796, 0.2779, 0.9131], ["Sr", 0.4965, 0.0124, 0.5885], ["O", 0.4019, 0.7744, 0.7628], ["O", 0.4626, 0.7143, 0.6748], ["O", 0.3059, 0.1443, 0.9635], ["O", 0.3829, 0.7904, 0.6173], ["O", 0.7936, 0.9044, 0.9074], ["Sr", 0.6097, 0.5586, 0.6506], ["Sr", 0.6101, 0.8955, 0.6413], ["O", 0.4906, 0.8621, 0.8357], ["O", 0.2548, 0.953, 0.8793], ["Sr", 0.2954, 0.726, 0.8056], ["O", 0.5545, 0.9952, 0.9652], ["Sr", 0.4362, 0.3708, 0.9439], ["O", 0.1681, 0.0018, 0.6698], ["Sr", 0.2734, 0.5582, 0.6424], ["Sr", 0.16, 0.6723, 0.5894], ["Sr", 0.9361, 0.8926, 0.6505], ["O", 0.0482, 0.7799, 0.6194], ["O", 0.621, 0.8795, 0.5631], ["O", 0.3815, 0.0991, 0.7386], ["O", 0.2015, 0.5365, 0.8447], ["Sr", 0.7645, 0.2388, 0.9438], ["Sr", 0.1762, 0.375, 0.8855], ["Sr", 0.1703, 0.003, 0.7136], ["Sr", 0.6115, 0.1138, 0.829], ["Sr", 0.2575, 0.0572, 0.8362], ["O", 0.8349, 0.664, 0.6734], ["O", 0.599, 0.1252, 0.9085], ["O", 0.812, 0.5344, 0.822], ["Sr", 0.6823, 0.4772, 0.8604], ["O", 0.3699, 0.103, 0.6158], ["O", 0.8129, 0.7389, 0.9679], ["Sr", 0.4973, 0.336, 0.5935], ["Sr", 0.3256, 0.4924, 0.6995], ["O", 0.0491, 0.8074, 0.745], ["O", 0.7249, 0.4694, 0.7497], ["Sr", 0.978, 0.2127, 0.7061], ["O", 0.4512, 0.3864, 0.6809], ["O", 0.2605, 0.2266, 0.9114], ["O", 0.1389, 0.3445, 0.6703], ["Sr", 0.1963, 0.5754, 0.9448], ["Sr", 0.9526, 0.7218, 0.7921], ["Sr", 0.0764, 0.0051, 0.8926], ["Sr", 0.1914, 0.349, 0.7623], ["Sr", 0.8361, 0.6655, 0.7197], ["O", 0.0469, 0.4541, 0.6187], ["O", 0.9522, 0.548, 0.5633], ["O", 0.7157, 0.7802, 0.6189], ["O", 0.0536, 0.1267, 0.6167], ["O", 0.0807, 0.1272, 0.7388], ["O", 0.2825, 0.5813, 0.5637], ["Sr", 0.8182, 0.5697, 0.9417], ["Sr", 0.1654, 0.3366, 0.5874], ["O", 0.6466, 0.3615, 0.9635], ["O", 0.8596, 0.8892, 0.8003], ["O", 0.5816, 0.5416, 0.5643], ["O", 0.6137, 0.2499, 0.564], ["O", 0.7293, 0.4781, 0.6172], ["Sr", 0.9245, 0.5651, 0.6435], ["Sr", 0.8224, 0.3359, 0.5906], ["O", 0.4979, 0.2537, 0.8439], ["O", 0.2009, 0.7965, 0.9624], ["O", 0.6297, 0.4872, 0.9096], ["O", 0.3307, 0.6173, 0.9057], ["Sr", 0.8237, 0.675, 0.5885], ["O", 0.6631, 0.2075, 0.7878], ["Sr", 0.158, 0.0076, 0.5899], ["O", 0.1963, 0.8801, 0.8044], ["Sr", 0.9678, 0.4388, 0.8261], ["O", 0.2236, 0.3897, 0.9661], ["O", 0.7239, 0.7878, 0.7316], ["O", 0.1237, 0.1509, 0.8584], ["Sr", 0.2045, 0.0384, 0.7711], ["O", 0.2902, 0.2222, 0.5636], ["Sr", 0.6149, 0.401, 0.7929], ["Sr", 0.9802, 0.1107, 0.8233], ["Sr", 0.1658, 0.6632, 0.7464], ["Sr", 0.5322, 0.6513, 0.7593], ["Sr", 0.8303, 0.0035, 0.5889], ["Sr", 0.5117, 0.3332, 0.7218], ["O", 0.716, 0.1048, 0.6145], ["O", 0.8661, 0.118, 0.9667], ["O", 0.0613, 0.5297, 0.7847], ["Sr", 0.3199, 0.7585, 0.8702], ["Sr", 0.7071, 0.8846, 0.9498], ["Sr", 0.7892, 0.1087, 0.8876], ["Sr", 0.8538, 0.348, 0.7566], ["Sr", 0.6468, 0.8933, 0.703], ["O", 0.7562, 0.1021, 0.7348], ["Sr", 0.4962, 0.6692, 0.5894], ["Sr", 0.8596, 0.977, 0.7574], ["O", 0.5036, 0.6694, 0.9784], ["Sr", 0.5345, 0.0296, 0.7568], ["O", 0.9471, 0.9102, 0.5628], ["O", 0.2014, 0.2123, 0.8005], ["O", 0.9617, 0.476, 0.9627], ["O", 0.501, 0.5552, 0.7999]]}, "definitions": "The barrier for holes is the channel's valence edge less the insulator's, and that for electrons is the insulator's conduction edge less the channel's. By our own rule, the glass's valence edge passes over one filled level for every 20 anions, which in oxides usually puts it 0.2 to 0.7 eV under the highest, and with nitrogen can put it further. Its conduction edge passes over up to as many empty levels that are spread over fewer than ten atoms.", "run_times": ["r²SCAN and HSE06 on the channel's crystal (4 atoms): 11 s on 16 vCPUs (Intel Xeon).", "melt, quench and vibrations of the glass with PET-MAD, 6 runs (100 atoms): 852 to 1,405 s each on 4 vCPUs (AMD EPYC, Intel Xeon).", "r²SCAN relaxation of the glass in the DFT code, 6 runs (100 atoms): 129 to 1,080 s each on 16 vCPUs (AMD EPYC, Intel Xeon).", "levels of the glass in the DFT code, once with HSE06 and twice with dielectric-dependent PBE0, 6 runs (100 atoms): 289 to 394 s each on 16 vCPUs (AMD EPYC, Intel Xeon).", "melt and quench of the insulator on the channel with PET-MAD, 10 runs (283 atoms): 1,301 to 3,777 s each on 16 vCPUs (AMD EPYC).", "r²SCAN relaxation of the stack in the DFT code, 10 runs (373 atoms): 446 to 1,446 s each on 16 vCPUs (AMD EPYC, Intel Xeon)."]}